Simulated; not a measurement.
{"formula": "NpAgSb2", "space_group": "P4/nmm", "property": "relaxed structure and formation energy", "method": {"name": "r²SCAN", "program": "dft", "known_error": "On compounds of Pa to Cm in our tests, with or without rVV10, it missed over 50 measured formation enthalpies by 0.07 to 0.08 eV per atom and 147 volumes by 2.2% on average."}, "notes": ["A learned potential took the relaxation's first steps, and DFT finished it. No distortion of lower symmetry was looked for, except any that an order of spins or orbitals brings, so the crystal may be unstable against one.", "The values with spin–orbit coupling rest on a further run, with no atom moved and the spins started along c. All the others leave it out. With Pa to Cm we haven't tested the coupling's effect on the formation energy against measurement, and it can differ much between functionals and between programs.", "The hull is built from a list of measured and predicted phases of these elements, in the same method. Most of those were relaxed by a learned potential and then loosely by DFT, which in a few left the potential's cell as it was.", "In our tests the cohesive energies of 22 transition metals missed by 0.4 eV per atom on average, and a compound carries its elements' errors in proportion.", "In our tests the cohesive energies of Th to Cm missed by up to 1 eV per atom.", "The states at the Fermi level are averaged over about 0.1 eV.", "A label such as Sb1 counts that element's sites, in the structure's order.", "The formation energy is relative to α-Np, fcc Ag and rhombohedral Sb.", "Our list of phases has no other structure of this formula, so none was compared.", "A partly filled 5f shell has several states in r²SCAN, and a calculation can end in one that is up to 0.1 eV per atom above the lowest, with another gap and another ranking of the magnetic orders. In our tests, r²SCAN's volumes for metals with moments on uranium, plutonium or americium ran from 6% too small to 15% too large.", "The moments on neptunium are the spins alone, without the orbital moment, which opposes the spin and is usually as large or larger. The real moments on neptunium, and their order, may be quite different, and in many such metals they vanish.", "Neptunium has no stable isotope, so this crystal is radioactive.", "r²SCAN can give a metal moments that are too large, or that the real one lacks, and can choose the wrong order."], "caution": "Some of these results are doubtful; see the notes after them.", "structure": {"origin_choice": 2, "cell": {"a": 4.346, "c": 10.728}, "sites": [["Np", "2c", 0.25, 0.25, 0.2655], ["Ag", "2a", 0.75, 0.25, 0], ["Sb", "2b", 0.75, 0.25, 0.5], ["Sb", "2c", 0.25, 0.25, 0.8226]], "relaxed_in": "r²SCAN", "before_relaxation": {"source": "a calculated one from the Open Quantum Materials Database", "left_out_as_compressed": true, "compared_with": "the relaxed cell, which is over 3% larger"}}, "values": {"formation_energy_eV_per_atom": -0.619, "energy_above_hull_meV_per_atom": 0, "cohesive_energy_eV_per_atom": 3.7, "band_gap_eV": 0.0, "states_at_fermi_level_per_eV_per_atom": 0.17, "unenhanced_sommerfeld_coefficient_mJ_per_K2_per_mol_of_atoms": 0.4, "density_g_per_cm3": 9.64, "volume_Å3_per_atom": 25.33, "magnetic_order": "antiferromagnetic", "kind_of_order_is_decided_in_this_method": false, "net_moment_μB_per_formula_unit": 0.0, "formation_energy_with_spin_orbit_eV_per_atom": -0.577, "band_gap_with_spin_orbit_eV": 0.0, "states_at_fermi_level_with_spin_orbit_per_eV_per_atom": 0.19, "dimensions_of_bonding": 3, "is_polar": false, "nearest_neighbours_Å": {"Ag–Sb": 2.89, "Sb–Sb": 3.07, "Np–Sb": 3.22}, "neighbours": {"Np": "8 Sb (4 at 3.22 and 4 at 3.32 Å) and 4 Ag at 3.58 Å [distorted cuboctahedron]", "Ag": "4 Sb at 2.89 Å, 4 Ag at 3.07 Å and 4 Np at 3.58 Å", "Sb1": "4 Sb at 3.07 Å and 4 Np at 3.32 Å", "Sb2": "4 Ag at 2.89 Å and 4 Np at 3.22 Å"}, "lowest_mixture_of_other_formulas": [{"formula": "NpSb2", "space_group": "Cmcm", "share_of_atoms": 0.75, "formation_energy_eV_per_atom": -0.709, "structure_is_by_analogy": true}, {"formula": "Ag", "share_of_atoms": 0.25}], "energy_above_that_mixture_meV_per_atom": -88}, "notes_on_the_results": {"notes": ["The relaxed crystal is itself among the listed phases, one from OQMD.", "The magnetic order is undecided, since the lowest states are too close to rank with confidence.", "A distortion to a lower symmetry shifts atoms by up to 0.03 Å, which is averaged out in the structure that is given.", "Its electrons could fill whole bands, but these overlap the next by at least 0.76 eV. DFT can miss strong correlation in the 5f bands of neptunium, so the real states at the Fermi level may be quite different."]}, "run_times": {"relaxation_and_ground_state": ["The learned potential PET-OMat, first guess at the structure, which DFT may not use (8 atoms): 9 s on 4 vCPUs (AMD EPYC).", "r²SCAN single point, 4 runs (8 atoms, spin-polarised): from 31 s (64 k-points) to 70 s (432 k-points) on 4 vCPUs (Intel Xeon), summing to 3.6 min.", "r²SCAN single point, 9 runs (spin-polarised): from 19 s to 2.0 min (both of those: 16 atoms, 128 k-points, light settings) on 16 vCPUs, summing to 8.0 min.", "r²SCAN relaxation, 6 runs (spin-polarised): from 65 s (8 atoms, 196 k-points, 6 steps) to 13 min (16 atoms, 216 k-points, 6 steps) on 16 vCPUs, summing to 34 min.", "r²SCAN single point with band energies (8 atoms, 432 k-points, bands at 303 k-points, spin-polarised): 91 s on 16 vCPUs (AMD EPYC).", "r²SCAN single point with density of states (8 atoms, 96 k-points, 768-point k-mesh for the density of states, spin-polarised): 32 s on 16 vCPUs (AMD EPYC).", "r²SCAN+SOC single point with density of states (8 atoms, 96 k-points, 768-point k-mesh for the density of states): 4.0 min on 16 vCPUs (AMD EPYC).", "Together these used 13 vCPU-hours."]}}